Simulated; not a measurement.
{"formula": "Nb3W2Mo", "space_group": "Cmmm", "property": "electric field gradients and quadrupole couplings", "method": {"name": "r²SCAN", "program": "dft", "known_error": "In our tests on 74 crystals, 83 quadrupole couplings of various elements lay typically 10% from the measured ones, and within 25% four times in five, though small ones can be far off."}, "notes": ["The gradients are for atoms at rest. Vzz is the tensor's principal value of largest size. A coupling is the size of eQVzz/h, for the isotope's tabulated quadrupole moment Q (Stone, IAEA, INDC(NDS)-0833, 2021). A site's number counts its element's sites in the structure's order.", "Spin–orbit coupling is left out, which can move the gradients at and beside W. In our tests it moved some heavy elements' by next to nothing, and Bi's in Bi₂Se₃ by over half."], "caution": "Some of these results are doubtful; see the notes after them.", "structure": {"cell": {"a": 4.558, "b": 13.673, "c": 6.453}, "sites": [["Nb", "4k", 0, 0, 0.2503], ["Nb", "8n", 0, 0.333, 0.2509], ["W", "2b", 0.5, 0, 0], ["W", "2c", 0.5, 0, 0.5], ["W", "4i", 0, 0.1668, 0], ["Mo", "4j", 0, 0.1661, 0.5]], "relaxed_in": "r²SCAN", "starting_structure": "a calculated one from the Alexandria database"}, "values": {"sites": {"Nb1": {"Vzz_1e21_V_per_m2": 0.84, "asymmetry": 0.88, "Vzz_axis": "along b", "isotope": "93Nb", "quadrupole_coupling_size_MHz": 6.48, "highest_NQR_line_MHz": 1.01}, "Nb2": {"Vzz_1e21_V_per_m2": -0.7, "asymmetry": 0.0, "Vzz_axis": "towards a neighbouring W", "isotope": "93Nb", "quadrupole_coupling_size_MHz": 5.45, "highest_NQR_line_MHz": 0.908}, "W1": {"Vzz_1e21_V_per_m2": null}, "W2": {"Vzz_1e21_V_per_m2": null}, "W3": {"Vzz_1e21_V_per_m2": null}, "Mo": {"Vzz_1e21_V_per_m2": null}}}, "ground_state": {"method": "r²SCAN", "program": "dft", "energy_above_hull_meV_per_atom": 17, "magnetic_order": "none"}, "notes_on_the_results": {"notes": ["In 10²¹ V/m², Vzz comes out as +0.23 (asymmetry 0.86) at W1, −1.14 (asymmetry 0.22) at W2, +1.22 (asymmetry 0.08) at W3 and −0.04 (asymmetry 0.42) at Mo. That isn't given as a value, since it changes much with the k-points.", "At Nb1, a coarser mesh of k-points changes the gradient by 18%.", "At Nb2, a coarser mesh of k-points changes the gradient by 9%.", "By Löwdin's projections, Nb1's d orbitals hold 4.35 electrons, and dxy + dx²−y² − (dxz + dyz)/2 − dz² is +0.02, with z along the axis of Vzz; Nb2's d orbitals hold 4.33 electrons, and dxy + dx²−y² − (dxz + dyz)/2 − dz² is −0.02, with z along the axis of Vzz. These counts move charge from anions to cations, so they compare only between sites with like neighbours, and to about 0.03 electron. A positive imbalance makes Vzz more positive, but uneven p orbitals, which aren't counted, often outweigh it.", "Where the asymmetry is near 1, Vzz's sign and axis say little."]}, "run_times": {"this_property": ["r²SCAN single point with electric field gradients (12 atoms, 960 k-points): 17 s on 16 vCPUs (AMD EPYC).", "r²SCAN single point with electric field gradients (12 atoms, 432 k-points): 31 s on 4 vCPUs (AMD EPYC).", "r²SCAN single point (12 atoms, 432 k-points): 48 s on 4 vCPUs (AMD EPYC).", "Together these used 9.8 vCPU-minutes."]}}